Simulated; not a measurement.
{"formula": "NiPdSn4", "space_group": "P4/mmm", "property": "Bader charges", "method": {"name": "r²SCAN, with Bader's analysis of the density", "program": "our DFT code", "known_error": "In our tests on over 100 crystals, our DFT code's and VASP's mean charges of an element differed by 0.01 e in the median, and by about 0.3 e at most, in perchlorates, where our DFT code's match a calculation with all the electrons."}, "notes": ["A Bader charge is not an oxidation state: in a salt it's usually smaller, and in an alloy it also counts how the atoms share the space.", "Our own script averages the atoms' charges, and gives any maximum of the density on a bond between two like atoms of a non-metal or metalloid to those atoms.", "Electrons between the atoms, as in an electride, count as an atom's unless the density has a maximum there.", "The values leave out spin–orbit coupling.", "The remaining notes are on the crystal's structure and ground state.", "r²SCAN puts grey tin, the reference for Sn, about 0.1 eV per atom too far below white tin, the metal (against the real difference in Mehl et al., arXiv:2010.07168). So a metal's formation energy can be about 0.1 eV too high for each Sn atom, as our fit to measured intermetallics also finds, with a wide scatter. That changes its energy above the hull only where elemental Sn is a competing phase."], "structure": {"cell": {"a": 4.48, "c": 6.397}, "sites": [["Ni", "1a", 0, 0, 0], ["Pd", "1d", 0.5, 0.5, 0.5], ["Sn", "4i", 0, 0.5, 0.2414]], "relaxed_in": "r²SCAN", "starting_structure": "a calculated one from the Alexandria database"}, "values": {"mean_charges_e": {"Ni": -0.47, "Pd": -0.82, "Sn": 0.32}, "mean_basin_volumes_Å3": {"Ni": 15.5, "Pd": 20.7, "Sn": 23.1}}, "ground_state": {"method": "r²SCAN", "program": "our DFT code", "energy_above_hull_meV_per_atom": 14, "magnetic_order": "none"}, "run_times": {"this_property": ["Our DFT code, r²SCAN single point with Bader charges (6 atoms, 640 k-points): 18 s on 4 vCPUs (AMD EPYC)."]}}